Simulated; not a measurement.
{"formula": "KCa2TcN4", "space_group": "Pmn2_1", "property": "effective masses", "method": {"name": "r²SCAN without spin–orbit coupling or phonons, as the bare bands' conductivity masses, averaged over each edge's carriers at 300 K", "program": "The DFT code and BoltzTraP2 26.3.1"}, "notes": ["A carrier's mass is the harmonic mean over directions.", "The distance to the next band is the least at one k-point, among the states within 0.1 eV of the edge.", "Coordinates of k are in the reciprocal axes of the conventional cell.", "The remaining notes are on the crystal's structure and ground state.", "One of its competing phases is an azide, and r²SCAN makes azides too stable beside N₂. So an azide can seem stable though the real one would release energy by giving off N₂.", "The gap in r²SCAN is typically 20 to 30% too narrow, by our tests."], "caution": "Some of these results are doubtful; see the notes after them.", "structure": {"cell": {"a": 8.42, "b": 5.829, "c": 5.627}, "sites": [["K", "2a", 0, 0.2173, 0], ["Ca", "4b", 0.248, 0.2962, 0.4872], ["Tc", "2a", 0, 0.8037, 0.4608], ["N", "2a", 0, 0.1092, 0.5103], ["N", "2a", 0, 0.7614, 0.1447], ["N", "4b", 0.1813, 0.6793, 0.5788]], "relaxed_in": "r²SCAN", "starting_structure": "a calculated one from the Alexandria database"}, "values": {"electron_mass_mₑ": 3.0, "electron_masses_by_direction_mₑ": {"along b": 2.0, "along c": 2.2, "along a": 28}, "electron_density_of_states_mass_mₑ": 6.3, "effective_density_of_conduction_states_at_300_K_per_cm3": 4e+20, "conduction_bottom_at": "near k = (0, 0.5, 0.42)", "distance_to_the_next_conduction_band_eV": 0.0, "hole_mass_mₑ": 9.0, "hole_masses_by_direction_mₑ": {"along c": 7.2, "along a": 8.3, "along b": 13}, "hole_density_of_states_mass_mₑ": 8.6, "effective_density_of_valence_states_at_300_K_per_cm3": 6.4e+20, "valence_top_at": "Γ", "distance_to_the_next_valence_band_eV": 0.0}, "ground_state": {"method": "r²SCAN", "program": "dft", "energy_above_hull_meV_per_atom": 0, "magnetic_order": "none"}, "notes_on_the_results": {"notes": ["The conduction band comes within 0.02 eV of its bottom at the zone-boundary point k = (0.5, 0.5, 0.5) too."], "on_the_method": {"known_error": "We have no test on bands as narrow as its electrons' and holes', whose masses depend strongly on the functional, and whose real carriers often hop as small polarons."}}, "run_times": {"this_property": ["r²SCAN single point with band energies, 2 runs (16 atoms, 36 k-points): 17 s (bands at 2 k-points) and 33 s (bands at 45 k-points) on 4 vCPUs (Intel Xeon).", "r²SCAN single point with band energies, 4 runs (16 atoms, 36 k-points): from 12 s (bands at 205 k-points) to 37 s (bands at 320 k-points) on 16 vCPUs (Intel Xeon), summing to 1.7 min.", "BoltzTraP2, band interpolation and Boltzmann transport (16 atoms, 10 bands, 484 irreducible k-points): 5 s on 4 vCPUs (AMD EPYC).", "Together these used 31 vCPU-minutes."]}}